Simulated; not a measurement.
{"formula": "BeZnSi2As4", "space_group": "I-4", "property": "point defect", "of": {"defect": "Zn on Be's site"}, "method": {"name": "r²SCAN supercell at one k-point, searched from several starting structures in PBEsol, corrected for its size, and set against HSE06's band edges", "program": "VASP 6.6.1, with our DFT code for the band edges and the permittivity, and pydefect 0.10.1 for the correction", "known_error": "This sort of defect wasn't checked systematically, but donors' levels deeper than 0.1 eV were 0.4 eV from measured ones on average, and anion vacancies' 0.6 eV; formation energies were 0.5 eV off for Schottky and Frenkel pairs, nearly all in halides, and a like calculation of neutral oxygen vacancies was 0.8 eV off."}, "notes": ["Charges from +2 to −2 were calculated, in a supercell of 48 atoms whose images lie 10.2 Å apart. There, at one mean-value k-point, away from Γ, VASP relaxed 15 defect structures with PBEsol, and then, with r²SCAN, the best at each charge that the defect held. A relaxation stops, often at its first step in the second functional, once it is predicted to gain under 4 meV more in the first or 8 meV in the second, and that gain is counted. One that runs out of steps may have up to 50 meV left. The size correction (after Kumagai and Oba) uses a static permittivity of 11.5 to 11.7 by axis.", "An electron that might trap itself beside it wasn't sought. Only the nearest neighbours are listed, so longer bonds may be left out.", "The remaining notes are on the crystal's structure and ground state.", "The gap in r²SCAN is typically 20 to 30% too narrow, by our tests."], "structure": {"cell": {"a": 5.464, "c": 10.814}, "sites": [["Be", "2a", 0, 0, 0], ["Zn", "2c", 0, 0.5, 0.25], ["Si", "2b", 0, 0, 0.5], ["Si", "2d", 0, 0.5, 0.75], ["As", "8g", 0.2374, 0.248, 0.8802]], "relaxed_in": "r²SCAN", "starting_structure": "a calculated one from the Open Quantum Materials Database"}, "values": {"host_band_gap_eV": 1.76, "stable_charges": [0], "transition_levels": [], "formation_energy_with_fermi_level_at_valence_band_top_eV": {"0": 0.03}, "formation_energy_with_fermi_level_in_mid_gap_eV": 0.03, "growth_for_these_energies": {"favours_the_defect": "most", "chemical_potentials_from_elements_at_0_K_eV": {"Zn": -0.78, "Be": -0.84}, "in_equilibrium_with": ["the phases into which the crystal would decompose, in its place", "solid BeSiAs₂ from the Materials Project", "solid ZnSiAs₂ from the Materials Project"]}}, "ground_state": {"method": "r²SCAN", "program": "our DFT code", "energy_above_hull_meV_per_atom": 10, "magnetic_order": "none"}, "notes_on_the_results": {"notes": ["Aligned by the mean electrostatic potential, HSE06's valence-band top lies 0.23 eV below r²SCAN's, and its conduction-band bottom 0.12 eV above r²SCAN's, whose gap is 1.42 eV with the supercell's settings. Unless it is said below, a deep level stays put while those edges move, so its depth changes by that edge's shift.", "The defect is neutral at every Fermi level, with no level in the gap.", "At a charge of 0, it has 4 As at 2.43 Å, where Be had 4 As at 2.28 Å.", "These energies put the crystal 10 meV per atom above its competing phases of other formulas, which is within the functional's error, so it is taken as level with them, which narrows the chemical potentials' range or fixes them."]}, "run_times": {"this_property": ["Our DFT code, r²SCAN single point (8 atoms, 75 k-points): 8 s on 4 vCPUs (AMD EPYC).", "Our DFT code, HSE06 single point with band energies (8 atoms, 5×5×5 k-mesh, bands at 4 k-points): 80 s on 16 vCPUs (AMD EPYC).", "Our DFT code, r²SCAN single point with band energies (8 atoms, 128 k-points, bands at 4 k-points): 11 s on 4 vCPUs (AMD EPYC).", "Our DFT code, r²SCAN DFPT Γ-point phonons, permittivity and Born charges with their ground state (8 atoms, 128 k-points, 432-point k-mesh for the density and further k-points of its own for the field's response): 55 s on 16 vCPUs (AMD EPYC).", "pydefect, finite-size charge corrections, 12 runs: 2 to 4 s each on 4 vCPUs (AMD EPYC), summing to 29 s.", "Its runs, timed or not, include those on the perfect crystal, and any on an element, but not those behind its hull of competing phases."]}}